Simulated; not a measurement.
{"formula": "C4H18Cl2CuN10O2", "space_group": "P-1", "property": "refractive index and optical absorption", "method": {"name": "r²SCAN+rVV10 by independent particles, moved to HSE06's gap, without excitons, local fields, phonons or spin–orbit coupling", "program": "dft", "known_error": "We have no test on magnets, and in our tests on 54 other crystals with direct gaps over 1.2 eV, it missed the refractive index measured below the gap by 3% on average."}, "notes": ["The onsets share the error of HSE06's gap. In our tests on nine magnetic oxides of copper, HSE06's gap was always wider than the measured one, by 1.4 eV on average.", "The remaining notes are on the crystal's structure and ground state.", "Without a U, the gap in r²SCAN+rVV10 of a compound with moments on an open d shell can be several times too narrow.", "r²SCAN+rVV10 can choose the wrong magnetic order, or give one to a crystal that really has none."], "caution": "Some of these results are doubtful; see the notes after them.", "structure": {"cell": {"a": 6.454, "b": 9.39, "c": 12.528, "alpha": 101.97, "beta": 106.5, "gamma": 105.25}, "sites": [["Cu", "2i", 0.2033, 0.431, 0.4394], ["C", "2i", 0.0437, 0.4702, 0.2073], ["C", "2i", 0.0109, 0.2034, 0.2053], ["C", "2i", 0.3938, 0.6562, 0.6741], ["C", "2i", 0.3099, 0.3835, 0.6703], ["O", "2i", 0.2072, -0.0199, 0.6086], ["O", "2i", 0.3165, 0.8652, 0.0754], ["N", "2i", 0.0323, 0.6864, 0.8455], ["N", "2i", 0.051, 0.9371, 0.871], ["N", "2i", 0.0032, 0.4473, 0.8673], ["N", "2i", 0.1561, 0.5333, 0.3191], ["N", "2i", 0.1052, 0.2353, 0.3182], ["N", "2i", 0.3218, 0.6286, 0.5611], ["N", "2i", 0.217, 0.3247, 0.557], ["N", "2i", 0.397, 0.5409, 0.7245], ["N", "2i", 0.3329, 0.2984, 0.7436], ["N", "2i", 0.4664, 0.7998, 0.751], ["H", "2i", -0.0246, 0.3339, 0.8303], ["H", "2i", 0.0399, 1.0278, 0.8412], ["H", "2i", 0.1104, 0.7262, 0.9348], ["H", "2i", 0.1989, 0.6507, 0.3418], ["H", "2i", 0.1477, 0.9594, 0.9558], ["H", "2i", 0.1379, 0.1428, 0.3406], ["H", "2i", 0.1369, 0.499, 0.9443], ["H", "2i", 0.1441, 0.2072, 0.5312], ["H", "2i", 0.3249, 0.7265, 0.5381], ["H", "2i", 0.2016, -0.0919, 0.6539], ["H", "2i", 0.3087, 0.8628, 0.1517], ["H", "2i", 0.4431, 0.8302, 0.0678], ["H", "2i", 0.265, 0.181, 0.7077], ["H", "2i", 0.3632, 0.009, 0.6076], ["H", "2i", 0.5471, 0.8894, 0.7266], ["H", "2i", 0.4747, 0.5774, 0.814], ["H", "2i", 0.3708, 0.3436, 0.8305], ["H", "2i", 0.4626, 0.1895, 0.1628], ["Cl", "2i", 0.2523, 0.9125, 0.3225], ["Cl", "2i", 0.3617, 0.2957, 1.0059]], "relaxed_in": "r²SCAN+rVV10", "starting_structure": "a measured one from the Crystallography Open Database"}, "values": {"refractive_index_at_long_wavelengths": 1.64, "electronic_permittivity": 2.68, "refractive_index_at_589_nm": 1.66, "refractive_index_at_589_nm_by_polarisation": {"at 9° from a": 1.51, "at 8° from b": 1.69, "nearly perpendicular to the ab plane": 1.75}, "birefringence_at_long_wavelengths": 0.224, "birefringence_at_589_nm": 0.237, "abbe_number": 54, "onset_of_direct_absorption_at_1_per_μm_eV": 6.16, "onset_above_band_gap_eV": 1.79, "onset_of_direct_absorption_at_10_per_μm_eV": 7.24, "direct_absorption_at_589_nm_per_μm": 0, "efficiency_of_an_ideal_solar_cell_0.5_μm_thick_by_direct_absorption_percent": 0.0}, "ground_state": {"method": "r²SCAN+rVV10", "program": "dft", "energy_above_hull_meV_per_atom": 53, "magnetic_order": "antiferromagnetic", "kind_of_order_is_decided_in_this_method": false}, "notes_on_the_results": {"notes": ["Every transition is moved up by 2.39 eV, which makes the least direct gap 4.39 eV, as in HSE06. The band gap in HSE06 is 4.36 eV, and without phonons nothing is absorbed between the two.", "The transition across r²SCAN+rVV10's least direct gap, at Γ, is forbidden or nearly so: its Kane energy 2|p|²/m is under 0.01 eV. No transition at that point up to 3.0 eV higher has a mean Kane energy of 1 eV.", "Direct absorption that is under 1 per μm, but can still matter in a thick piece, begins at the least direct gap of 4.39 eV.", "Some polarisation reaches 1 per μm at 5.72 eV, and at 6.39 eV all of them do, a spread of 0.67 eV. The first polarisation lies at 27° from a and the last nearly perpendicular to the bc plane, 44° apart. In between, the strongest absorption falls back to 0.18 per μm, at 5.99 eV.", "Up to 11 eV, the mean ε₂, smoothed by 0.1 eV, has peaks of 0.23 at 6.4 eV, 2.5 at 7.7 eV and 4.3 at 8.6 eV.", "The shift exceeds the gap that it corrects, so the strength of the absorption near the edge is uncertain. Where that absorption is strong, the index is uncertain too, even at long wavelengths. In a magnet one shift for all transitions is crude, and those within an ion's own shell, which colour many such crystals, are missing. Local fields, which are strong in a molecule or a molecular ion, would lower the index most along its bonds, and can halve the birefringence, though they hardly changed a carbonate's.", "The remaining notes are on the crystal's structure and ground state.", "The crystal's relaxation moved far from the starting structure.", "Its volume ends 7% smaller than in the measured structure from which it began. The calculation leaves out thermal and zero-point expansion.", "The magnetic order is undecided, since the lowest states are too close to rank with confidence."]}, "run_times": {"this_property": ["HSE06 single point with band energies (74 atoms, 18 k-points, bands at 6 k-points, spin-polarised): 2.9 min on 32 vCPUs (Intel Xeon).", "r²SCAN+rVV10 single point with independent-particle optics (74 atoms, 72 k-points, 36-point k-mesh for the optics, 298 bands, k·p interpolation between the k-points, spin-polarised): 3.5 min on 16 vCPUs (AMD EPYC).", "r²SCAN+rVV10 single point with independent-particle optics (74 atoms, 72 k-points, 1 k-point for the optics, 94 empty bands, spin-polarised): 10 min on 16 vCPUs (Intel Xeon).", "Together these used 5.2 vCPU-hours."]}}